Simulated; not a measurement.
{"formula": "ZnCl2", "space_group": "P4_2/nmc", "property": "refractive index and optical absorption", "method": {"name": "r²SCAN+rVV10 by independent particles, moved to HSE06's gap, without excitons, local fields, phonons or spin–orbit coupling", "program": "dft", "known_error": "In our tests on 54 crystals with direct gaps over 1.2 eV, it missed the refractive index measured below the gap by 3% on average, while Abbe numbers were about a quarter too high, and absorption near the edge was often only half the measured."}, "notes": ["Local fields would lower the index and the absorption most for light polarised perpendicular to its layers. In our tests on four layered semiconductors, that index less the one within the layers was 0.2 to 0.6 too high, so a large birefringence may be half the real one, and a small one many times too small or of the wrong sign.", "The onsets rest on HSE06's gap, which is too narrow in such halides, and leave out excitons, which lower a real edge and so take back part of that error. In our tests on five, that gap lay from 1.5 eV under the measured edge of absorption to 0.3 above it.", "The remaining notes are on the crystal's structure and ground state.", "The gap of a halide in r²SCAN+rVV10 is typically 25 to 35% too narrow, by our tests."], "values": {"refractive_index_at_long_wavelengths": 1.77, "electronic_permittivity": 3.12, "refractive_index_at_589_nm": 1.79, "birefringence_at_long_wavelengths": 0.0, "birefringence_at_589_nm": 0.001, "abbe_number": 43, "onset_of_direct_absorption_at_1_per_μm_eV": 5.43, "onset_above_band_gap_eV": 0.03, "onset_of_direct_absorption_at_10_per_μm_eV": 6.33, "direct_absorption_at_589_nm_per_μm": 0, "efficiency_of_an_ideal_solar_cell_0.5_μm_thick_by_direct_absorption_percent": 0.0}, "measured": ["Measured on ZnCl2 (phase not stated): refractive index 1.687 (at 589 nm, uniaxial).", "Measured on ZnCl2 (α, I-42d): refractive index 1.687 (at 589 nm, lower of two principal indices)."], "structure": {"origin_choice": 2, "cell": {"a": 3.661, "c": 10.553}, "sites": [["Zn", "2a", 0.75, 0.25, 0.75], ["Cl", "4d", 0.25, 0.25, 0.1222]], "relaxed_in": "r²SCAN+rVV10", "starting_structure": "a calculated one from the Materials Project"}, "ground_state": {"method": "r²SCAN+rVV10", "program": "dft", "energy_above_hull_meV_per_atom": 0, "magnetic_order": "none"}, "notes_on_the_results": {"notes": ["Every transition is moved up by 0.99 eV, which makes the least direct gap 5.40 eV, as in HSE06. That is also its band gap.", "The transition across r²SCAN+rVV10's least direct gap, at Γ, is allowed: its Kane energy 2|p|²/m is 4.06 eV, as a mean over polarisations (6.1 across c and 0.00 along c). That is summed over the 2 transitions within about 0.03 eV of the lowest. Another strong transition lies only 0.14 eV higher, and isn't counted.", "Some polarisation reaches 1 per μm at 5.42 eV, and at 5.55 eV all of them do, a spread of 0.13 eV. By axis, it is first reached at 5.42 eV across c and 5.55 eV along c.", "Up to 12 eV, the mean ε₂, smoothed, has peaks of 3.0 at 8.2 eV and 5.4 at 10.1 eV."]}, "run_times": {"this_property": ["HSE06 single point with band energies (6 atoms, 36 k-points, bands at 2 k-points): 11 s on 16 vCPUs (AMD EPYC).", "r²SCAN+rVV10 single point with independent-particle optics, 2 runs (6 atoms, 128 k-points): 11 s (1 k-point for the optics, 14 empty bands) and 65 s (27 empty bands) on 4 vCPUs (AMD EPYC).", "Together these used 8.0 vCPU-minutes."]}}